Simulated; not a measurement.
{"formula": "Ba2VSe4", "space_group": "P2_1/m", "property": "relaxed structure and formation energy", "method": {"name": "r²SCAN+rVV10", "program": "dft", "known_error": "On compounds with a large volume per atom in our tests, it missed measured formation enthalpies by 0.06 eV per atom and volumes by 1.7% on average. Its competing phases and elements may have used one too. Put on one zero, their energies agreed within 0.13 meV per atom in nine of ten, but about one magnetic run in fifty ended in another state."}, "notes": ["A learned potential took the relaxation's first steps, and DFT finished it. No distortion of lower symmetry was looked for, except any that an order of spins or orbitals brings, so the crystal may be unstable against one.", "The hull is built from a list of measured and predicted phases of these elements, in the same method. Most of those were relaxed by a learned potential and then loosely by DFT, which in a few left the potential's cell as it was.", "In our tests the cohesive energies of 22 transition metals missed by 0.4 eV per atom on average, and a compound carries its elements' errors in proportion.", "A label such as Ba1 counts that element's sites, in the structure's order.", "The formation energy is relative to bcc Ba, bcc V and trigonal Se.", "Our list of phases has no other structure of this formula, so none was compared.", "r²SCAN+rVV10 can choose the wrong magnetic order, or give one to a crystal that really has none."], "caution": "Some of these results are doubtful; see the notes after them.", "structure": {"cell": {"a": 6.949, "b": 6.888, "c": 9.328, "beta": 109.42}, "sites": [["Ba", "2e", 0.1964, 0.25, 0.4156], ["Ba", "2e", 0.2907, 0.25, 0.9617], ["V", "2e", 0.7013, 0.25, 0.7863], ["Se", "2e", 0.862, 0.25, 0.0511], ["Se", "2e", 0.9182, 0.25, 0.6407], ["Se", "4f", 0.477, 0.5083, 0.7203]], "relaxed_in": "r²SCAN+rVV10", "before_relaxation": {"source": "a calculated one from the Alexandria database", "space_group": "P2_1/m", "cell": {"a": 7.125, "b": 7.01, "c": 9.353, "beta": 108.87}, "sites": [["Ba", "2e", 0.2088, 0.25, 0.4219], ["Ba", "2e", 0.2841, 0.25, 0.9573], ["V", "2e", 0.7095, 0.25, 0.791], ["Se", "2e", 0.8654, 0.25, 0.0547], ["Se", "2e", 0.9149, 0.25, 0.6372], ["Se", "4f", 0.4893, 0.5065, 0.7268]]}}, "values": {"formation_energy_eV_per_atom": -1.743, "energy_above_hull_meV_per_atom": 3, "cohesive_energy_eV_per_atom": 4.63, "band_gap_eV": 0.06, "gap_is_direct": false, "least_direct_gap_eV": 0.12, "density_g_per_cm3": 5.06, "volume_Å3_per_atom": 30.08, "magnetic_order": "ferromagnetic", "kind_of_order_is_decided_in_this_method": false, "net_moment_μB_per_formula_unit": 1.0, "dimensions_of_bonding": 3, "is_polar": false, "nearest_neighbours_Å": {"V–Se": 2.31, "Ba–Se": 3.24}, "neighbours": {"Ba1": "8 Se at 3.29 to 3.53 Å", "Ba2": "9 Se at 3.24 to 3.78 Å and 1 V at 3.73 Å", "V": "4 Se (2 at 2.31, 1 at 2.34 and 1 at 2.35 Å) [VSe₄ tetrahedron, angles 101 to 116°]", "Se1": "1 V at 2.35 Å and 5 Ba at 3.35 to 3.78 Å", "Se2": "1 V at 2.34 Å and 4 Ba (1 at 3.24, 1 at 3.29 and 2 at 3.53 Å)", "Se3": "1 V at 2.31 Å and 4 Ba at 3.32 to 3.44 Å"}, "lowest_mixture_of_other_formulas": [{"formula": "BaVSe3", "space_group": "Cmc2_1", "share_of_atoms": 0.714, "formation_energy_eV_per_atom": -1.487, "structure_is_from": "the Materials Project"}, {"formula": "BaSe", "space_group": "Fm-3m", "share_of_atoms": 0.286, "formation_energy_eV_per_atom": -2.395, "structure_is_from": "the Materials Project"}], "energy_above_that_mixture_meV_per_atom": 3}, "notes_on_the_results": {"notes": ["Through its 8 Se, Ba1 shares faces with 2 Ba, edges with 6 Ba and 3 V, and corners with 7 Ba and 2 V. Through its 9 Se, Ba2 shares faces with 4 Ba and 1 V, edges with 4 Ba and 3 V, and corners with 9 Ba. Through its 4 Se, V shares a face with 1 Ba, edges with 6 Ba, and corners with 2 Ba.", "The magnetic order is undecided, since an order that lay near or below parallel spins in rougher runs has no final run on this structure.", "A distortion to a lower symmetry shifts atoms by up to 0.01 Å, which is averaged out in the structure that is given.", "The band gap is indirect, from a point near k = (0.25, 0, 0.33) to a point near k = (0.06, 0.14, −0.21). Both edges of the gap belong to the majority spin. The least direct gap within one spin lies at a point near k = (0.03, 0.14, −0.31). Here k is in the reciprocal axes of the conventional cell.", "Calculated moments can open a gap as narrow as this crystal's in one that is really a metal, as r²SCAN's do in TaSe₂, though a real gap may also be wider."]}, "run_times": {"relaxation_and_ground_state": ["The learned potential PET-OMat, first guess at the structure, which DFT may not use (14 atoms): 7 s on 4 vCPUs (Intel Xeon).", "r²SCAN+rVV10 single point (14 atoms, 24 k-points, spin-polarised): 42 s on 4 vCPUs (AMD EPYC).", "r²SCAN+rVV10 single point, 20 runs: from 8 s (14 atoms, 96 k-points, light settings) to 97 s (14 atoms, 245 k-points, spin-polarised) on 16 vCPUs (AMD EPYC), summing to 14 min.", "r²SCAN+rVV10 relaxation, 5 runs (spin-polarised): from 45 s (14 atoms, 96 k-points, 6 steps) to 15 min (28 atoms, 60 k-points, 12 steps) on 16 vCPUs (AMD EPYC), summing to 24 min.", "r²SCAN+rVV10 single point with band energies, 5 runs (14 atoms, 245 k-points, spin-polarised): from 82 s (bands at 15 k-points) to 2.3 min (bands at 277 k-points) on 16 vCPUs (AMD EPYC), summing to 8.4 min.", "Together these used 12 vCPU-hours."]}}